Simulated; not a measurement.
{"formula": "SrLa2Mn2O7", "space_group": "I4/mmm", "property": "plasma frequency and Fermi velocity", "method": {"name": "r²SCAN+U (U = 1.7 eV on Mn)", "program": "The DFT code and BoltzTraP2 26.3.1", "known_error": "In our tests on 28 metals, its plasma frequencies missed the measured ones by 13% in the median and were mostly too high, most of all in the magnets Fe and FeSn, at 1.7 and 2.6 times the measured."}, "notes": ["BoltzTraP2 interpolated the bands from 302 irreducible k-points. The sums over the Fermi surface are at 300 K, without spin–orbit coupling. The plasma frequency is Drude's, unscreened. All electrons are taken to have one mean free path λ, which isn't calculated. Correlations that make electrons heavier are left out.", "These figures depend on the U, and this method can leave a real Mott insulator metallic.", "These are the figures of the magnetic order that is given, and can change much with that order.", "The remaining notes are on the crystal's structure and ground state.", "r²SCAN+U can choose the wrong magnetic order, or give one to a crystal that really has none."], "caution": "The crystal's structure or ground state is in some doubt; see the notes after the results.", "structure": {"cell": {"a": 3.895, "c": 20.612}, "sites": [["Sr", "2a", 0, 0, 0], ["La", "4e", 0, 0, 0.1808], ["Mn", "4e", 0, 0, 0.4044], ["O", "2b", 0, 0, 0.5], ["O", "4e", 0, 0, 0.2954], ["O", "8g", 0, 0.5, 0.1023]], "relaxed_in": "r²SCAN+U (U = 1.7 eV on Mn)", "starting_structure": "a guess, made by putting other elements into another crystal's structure, and relaxing or resizing it with learned potentials"}, "values": {"plasma_frequency_eV": 2.26, "rms_fermi_velocity_1e5_m_per_s": 5.66, "resistivity_times_mean_free_path_1e-16_ohm_m2": 57.0, "lowest_plasma_frequency_eV": 0.24, "highest_plasma_frequency_eV": 2.77, "resistivity_times_mean_free_path_along_best_axis_1e-16_ohm_m2": 38.2, "resistivity_times_mean_free_path_along_worst_axis_1e-16_ohm_m2": null, "spin_polarisation_of_current_percent": 100}, "ground_state": {"method": "r²SCAN+U", "program": "dft", "energy_above_hull_meV_per_atom": 5, "magnetic_order": "ferromagnetic", "kind_of_order_is_decided_in_this_method": false}, "notes_on_the_results": {"notes": ["The plasma frequency is 2.77 eV in the ab plane and 0.24 along c, with a root mean square of 2.26.", "The resistivity times λ is 38.2 × 10⁻¹⁶ Ω m² in the ab plane and 3200 along c, with a harmonic mean of 57.0. A product of over 999 isn't given as a value, since it is only rough, and the k-mesh's noise can make it far too low.", "The mean plasma frequency is 2.26 eV for the majority spin and 0.00 eV for the minority spin, which add in squares. In these sums the two spins have 0.08 and 0.00 states per eV and atom. With one relaxation time, the current's spin polarisation is 100%, in favour of the majority spin.", "The remaining notes are on the crystal's structure and ground state.", "The magnetic order is undecided, since the lowest states are too close to rank with confidence.", "The Mn ions lie on a symmetry axis and, by a rough count from the net moment, may have their d level partly filled, and no run started from a Jahn–Teller distortion that alternates from ion to ion. So r²SCAN+U could have missed a gap that needs such a distortion, or an order of the orbitals or charges.", "The crystal comes out as a metal with its U, which suits insulators: a U favours moments, and an order of charges or orbitals that would open a gap can be missed."]}, "run_times": {"this_property": ["r²SCAN+U single point with band energies, 5 runs (12 atoms, 784 k-points, spin-polarised): from 22 s (bands at 65 k-points) to 43 s (bands at 320 k-points) on 16 vCPUs (AMD EPYC), summing to 2.6 min.", "BoltzTraP2, band interpolation and Boltzmann transport, 3 runs (12 atoms, 3 bands): from 3 s (65 irreducible k-points) to 4 s (302 irreducible k-points) on 4 vCPUs (AMD EPYC), summing to 11 s.", "Together these used 43 vCPU-minutes."]}}